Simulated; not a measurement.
{"formula": "In3Ta3O6(BO3)2", "space_group": "P-62m", "property": "relaxed structure and formation energy", "method": {"name": "r²SCAN", "program": "dft", "known_error": "On oxides and halides in our tests, it missed measured formation enthalpies by 0.07 eV per atom and volumes by 1% on average. Its competing phases and elements may have used one too. Put on one zero, their energies agreed within 0.13 meV per atom in nine of ten, but about one magnetic run in fifty ended in another state."}, "notes": ["A learned potential took the relaxation's first steps, and DFT finished it. No distortion of lower symmetry was looked for, except any that an order of spins or orbitals brings, so the crystal may be unstable against one.", "The values with spin–orbit coupling rest on a further run, with no atom moved. All the others leave it out.", "The hull is built from a list of measured and predicted phases of these elements, in the same method. Most of those were relaxed by a learned potential and then loosely by DFT, which in a few left the potential's cell as it was.", "In our tests the cohesive energies of 22 transition metals missed by 0.4 eV per atom on average, and a compound carries its elements' errors in proportion.", "A label such as O1 counts that element's sites, in the structure's order.", "Our list of phases has no other structure of this formula, so none was compared.", "The gap in r²SCAN is typically 20 to 30% too narrow, by our tests."], "values": {"formation_energy_eV_per_atom": -2.431, "energy_above_hull_meV_per_atom": 117, "cohesive_energy_eV_per_atom": 6.31, "band_gap_eV": 1.63, "gap_is_direct": false, "least_direct_gap_eV": 1.84, "density_g_per_cm3": 6.84, "volume_Å3_per_atom": 13.36, "magnetic_order": "none", "formation_energy_with_spin_orbit_eV_per_atom": -2.426, "band_gap_with_spin_orbit_eV": 1.6, "least_direct_gap_with_spin_orbit_eV": 1.81, "dimensions_of_bonding": 3, "is_polar": false, "nearest_neighbours_Å": {"B–O": 1.37, "Ta–O": 1.96, "In–O": 2.74}, "neighbours": {"In": "13 O at 2.74 to 3.11 Å", "Ta": "6 O (2 at 1.96, 2 at 1.97 and 2 at 2.02 Å) [TaO₆ octahedron]", "B": "3 O at 1.37 Å", "O1": "2 Ta at 1.97 Å (174° apart) and 3 In (2 at 3.06 and 1 at 3.08 Å)", "O2": "2 Ta at 1.96 Å (152° apart) and 2 In at 2.74 Å", "O3": "1 B at 1.37 Å, 1 Ta at 2.02 Å (B–O–Ta 174°) and 4 In (2 at 3.04 and 2 at 3.11 Å)"}, "shortest_distances_of_other_pairs_Å": {"In–B": 3.36, "In–Ta": 3.63, "Ta–Ta": 3.8, "In–In": 3.94}, "lowest_mixture_of_other_formulas": [{"formula": "TaBO4", "space_group": "I4_1/amd", "share_of_atoms": 0.6, "formation_energy_eV_per_atom": -2.931, "structure_is_from": "the Materials Project"}, {"formula": "InTaO4", "space_group": "P2/c", "share_of_atoms": 0.3, "formation_energy_eV_per_atom": -2.632, "structure_is_from": "the Materials Project"}, {"formula": "In", "share_of_atoms": 0.1}], "energy_above_that_mixture_meV_per_atom": 117}, "structure": {"cell": {"a": 8.85, "c": 3.94}, "sites": [["In", "3f", 0.393, 0, 0], ["Ta", "3g", 0.7522, 0, 0.5], ["B", "2d", "1/3", "2/3", 0.5], ["O", "3f", 0.7414, 0, 0], ["O", "3g", 0.1772, 0, 0.5], ["O", "6k", 0.1917, 0.6909, 0.5]], "relaxed_in": "r²SCAN", "before_relaxation": {"source": "a calculated one from the Open Quantum Materials Database", "space_group": "P-62m", "cell": {"a": 8.856, "c": 3.929}, "sites": [["In", "3f", 0.4018, 0, 0], ["Ta", "3g", 0.7525, 0, 0.5], ["B", "2d", "1/3", "2/3", 0.5], ["O", "3f", 0.7384, 0, 0], ["O", "3g", 0.178, 0, 0.5], ["O", "6k", 0.1891, 0.6866, 0.5]]}}, "notes_on_the_results": {"notes": ["Through its 13 O, In shares faces with 6 In and 6 Ta, edges with 4 B, and corners with 10 In. Through its 6 O, Ta shares faces with 6 In, and corners with 4 Ta (Ta–O–Ta 152 to 174°) and 2 B. Through its 3 O, B shares edges with 6 In, and corners with 3 Ta.", "The formation energy is relative to tetragonal In, bcc Ta, α-rhombohedral B and O₂ molecules.", "No moments survive from a start with parallel spins.", "The band gap is indirect, from A to Γ. The least direct gap lies at Γ."]}, "run_times": {"relaxation_and_ground_state": ["The learned potential PET-MAD, first guess at the structure, which DFT may not use (20 atoms): 18 s on 4 vCPUs (AMD EPYC).", "r²SCAN single point, 2 runs (20 atoms): 15 s (45 k-points) and 27 s (54 k-points, spin-polarised) on 4 vCPUs (AMD EPYC).", "r²SCAN relaxation (20 atoms, 54 k-points, 8 steps): 34 s on 4 vCPUs (AMD EPYC).", "r²SCAN relaxation (20 atoms, 250 k-points, 2 steps): 13 s on 16 vCPUs (AMD EPYC).", "r²SCAN single point with band energies (20 atoms, 54 k-points, bands at 54 k-points): 13 s on 16 vCPUs (AMD EPYC).", "r²SCAN single point with band energies, 2 runs (20 atoms, 54 k-points): 13 s (bands at 6 k-points) and 19 s (bands at 12 k-points) on 4 vCPUs (AMD EPYC).", "r²SCAN+SOC single point with band energies (20 atoms, 45 k-points, bands at 8 k-points): 19 s on 16 vCPUs (AMD EPYC).", "Together these used 20 vCPU-minutes."]}}